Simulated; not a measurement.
{"formula": "Er3Al5O12", "space_group": "Ia-3d", "property": "sound speeds, the Debye temperature, and rough estimates of the thermal conductivity", "method": {"name": "Christoffel's equation for sound, starting from the crystal as relaxed in rev-vdW-DF2", "program": "VASP 6.6.1", "run_in": "rev-vdW-DF2", "by_quantity": ["Debye temperature, longitudinal speed of sound, transverse speed of sound: rev-vdW-DF2, from the elastic constants"], "in_general": "The elastic constants, from strained cells in the ground state's own method, give the speeds and the Debye temperature. Cahill's model gives the conductivity of a glass, and Slack's formula a rough one for the crystal, with no scattering calculated and the anharmonicity guessed from Poisson's ratio. In our test on 51 measured crystals, with r²SCAN's elastic constants, Slack's was typically off by a factor of 2.6, either way. The ground state's own program gives the stresses. Our own scripts fit the elastic constants to them, and apply the published formulas.", "caveats": ["Our PAW files hold the 4f electrons of Er in the core, as those of a trivalent ion, so its 4f moments and levels are left out unless a method treats that shell by name."]}, "values": {"longitudinal_sound_speed_of_a_polycrystal_in_km/s": 7.17, "shear_sound_speed_of_a_polycrystal_in_km/s": 4.13, "Debye_mean_of_the_sound_speeds_in_km/s": 4.59, "highest_sound_speed_in_any_direction_in_km/s": 7.2, "lowest_sound_speed_in_any_direction_in_km/s": 4.09, "acoustic_impedance_of_a_polycrystal_in_MRayl": 45.9, "Debye_temperature_from_the_elastic_constants_in_K": 619, "least_lattice_thermal_conductivity_at_300_K_by_Cahill's_model_in_W/(m_K)": 1.38, "lattice_thermal_conductivity_at_300_K_by_Slack's_formula_in_W/(m_K)": 5.5}, "structure": {"cell": {"a": 11.986}, "sites": [["Er", "24c", 0.125, 0, 0.25], ["Al", "16a", 0, 0, 0], ["Al", "24d", 0.375, 0, 0.25], ["O", "96h", 0.0299, 0.0523, 0.6493]], "relaxed_in": "rev-vdW-DF2", "starting_structure": "a measured one from the Crystallography Open Database"}, "notes_on_the_results": {"notes": ["Sound, from the elastic constants by VASP's rev-vdW-DF2: in a polycrystal 7.17 km/s lengthwise and 4.13 in shear, from a bulk modulus of 183 GPa, a shear modulus of 109 GPa and a density of 6.39 g/cm³. Its acoustic impedance is 45.9 MRayl.", "The three waves' speeds in km/s are 7.14, 4.16 and 4.16 along a. Over all directions they range from 4.09 to 7.20.", "Debye temperature: 619 K, from a mean speed of 4.59 km/s, which is over the single crystal's directions and weights the slowest waves most.", "Cahill's model gives 1.38 W/(m K) at 300 K for the conductivity that its lattice would have as a glass, which is roughly the least that it could have.", "Slack's formula gives 5.5 W/(m K) at 300 K, for 80 atoms in the primitive cell and a Grüneisen parameter of 1.51, which is only guessed from Poisson's ratio, 0.25. No scattering of phonons was calculated."]}, "run_times": {"this_calculation": ["The learned potential PET-OMat, finite-difference Hessian to precondition DFT's relaxation, 2 runs (80 atoms): 20 to 21 s each on 4 vCPUs (AMD EPYC).", "VASP, rev-vdW-DF2 relaxation in a fixed cell for the elastic constants, 2 runs (80 atoms, 3×3×3 k-mesh, 3 steps): 25 to 28 min each on 32 vCPUs.", "Together these used 28 vCPU-hours."]}}